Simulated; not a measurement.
{"formula": "Mg2ZnAl", "space_group": "Cm", "property": "electric field gradients and quadrupole couplings", "method": {"name": "r²SCAN", "program": "dft", "known_error": "In our tests on 74 crystals, 83 quadrupole couplings of various elements lay typically 10% from the measured ones, and within 25% four times in five, though small ones can be far off."}, "notes": ["The gradients are for atoms at rest. Vzz is the tensor's principal value of largest size. A coupling is the size of eQVzz/h, for the isotope's tabulated quadrupole moment Q (Stone, IAEA, INDC(NDS)-0833, 2021). A site's number counts its element's sites in the structure's order."], "caution": "Some of these results are doubtful; see the notes after them.", "structure": {"cell": {"a": 10.497, "b": 3.026, "c": 4.978, "beta": 110.46}, "sites": [["Mg", "2a", 0, 0, 0], ["Mg", "2a", 0.2184, 0, 0.6384], ["Zn", "2a", 0.4698, 0, 0.4912], ["Al", "2a", 0.7597, 0, 0.1658]], "relaxed_in": "r²SCAN", "starting_structure": "a calculated one from the Alexandria database"}, "values": {"sites": {"Mg1": {"Vzz_1e21_V_per_m2": 0.22, "asymmetry": 0.73, "isotope": "25Mg", "quadrupole_coupling_size_MHz": 1.06, "highest_NQR_line_MHz": 0.292}, "Mg2": {"Vzz_1e21_V_per_m2": 0.26, "asymmetry": 0.19, "isotope": "25Mg", "quadrupole_coupling_size_MHz": 1.23, "highest_NQR_line_MHz": 0.366}, "Zn": {"Vzz_1e21_V_per_m2": 0.63, "asymmetry": 0.26, "isotope": "67Zn", "quadrupole_coupling_size_MHz": 1.87, "highest_NQR_line_MHz": 0.552}, "Al": {"Vzz_1e21_V_per_m2": -0.67, "asymmetry": 0.34, "Vzz_axis": "at 89° to its shortest bond (to Zn)", "isotope": "27Al", "quadrupole_coupling_size_MHz": 2.36, "highest_NQR_line_MHz": 0.694}}}, "ground_state": {"method": "r²SCAN", "program": "dft", "energy_above_hull_meV_per_atom": 81, "magnetic_order": "none"}, "notes_on_the_results": {"notes": ["By Löwdin's projections, Al's p orbital along the axis of Vzz holds 1.20 electrons, and the two across it 1.02 each on average. These counts move charge from anions to cations, so they compare only between sites with like neighbours, and to about 0.03 electron. In our tests an imbalance of under 0.2 electron followed the gradient poorly.", "At Mg1, Mg2 and Zn, a coarser mesh of k-points may change the gradient by up to a quarter, or by 0.04 × 10²¹ V/m² where it is small.", "The remaining notes are on the crystal's structure and ground state.", "Another structure of this formula, one from Alexandria in space group Pm, lies 36 meV per atom below the crystal."]}, "run_times": {"this_property": ["r²SCAN single point with electric field gradients, 2 runs (4 atoms): 22 s (5,488 k-points) and 66 s (14,720 k-points) on 16 vCPUs (Intel Xeon).", "r²SCAN single point (4 atoms, 3,000 k-points): 10 s on 16 vCPUs (Intel Xeon).", "Together these used 26 vCPU-minutes."]}}